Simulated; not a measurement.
{"formula": "KYS2", "space_group": "R-3m", "property": "phonon spectrum", "method": {"name": "harmonic phonons by finite displacements in r²SCAN+rVV10", "program": "The DFT code for the forces and phonopy 4.13 for the interpolation, with our own scripts for the force constants and sums", "known_error": "In our tests of r²SCAN on insulators without moments, the highest optical frequency at Γ, without any longitudinal shift, was typically 1.3% from the measured one (91 crystals) and the entropy at 298 K 1.2% (62), with nine in ten within about 6 and 4%, but one soft polar mode was 30% too low."}, "notes": ["The force constants are from frozen waves at 8 distinct wavevectors, on a superlattice that is at least 16 Å across.", "The LO–TO splitting is from Born charges and ε∞ found by perturbation theory with r²SCAN.", "The optical frequencies at Γ are without the shift of the longitudinal modes.", "The sums over the modes are given whether or not the crystal survives to each temperature, and leave out anharmonicity and thermal expansion.", "An instability between the calculated wavevectors could be missed, as could a weak one to a uniform strain.", "The Debye temperature is that of a Debye spectrum with the same mean frequency, and can lie far from the usual one, which rests on the sound waves.", "The dispersion's lines are in the reciprocal axes of the conventional cell, and run from Γ up to the wave that doubles the primitive cell. A point with * is interpolated, which is least sure for the lowest branches, and can make a real mode imaginary. At ζ = 0 the longitudinal modes have their shift for that direction.", "Wavevectors q are in the reciprocal axes of the conventional cell.", "The remaining notes are on the crystal's structure and ground state.", "The gap in r²SCAN+rVV10 is typically 20 to 30% too narrow, by our tests."], "values": {"has_imaginary_modes": false, "highest_frequency_cm-1": 324, "optical_frequencies_at_gamma_cm-1": [112, 112, 175, 200, 200, 215, 215, 272, 277], "highest_longitudinal_frequency_at_gamma_cm-1": 324, "frequencies_at_zone_boundary_cm-1": {"q = (0, 0, 3/2)": [53, 53, 88, 98, 98, 159, 198, 198, 219, 219, 292, 319], "q = (0, 1/2, 1)": [94, 96, 119, 131, 142, 193, 210, 216, 220, 240, 256, 280], "q = (1/2, 0, 1/2)": [106, 109, 110, 140, 144, 175, 212, 214, 226, 243, 254, 280]}, "dispersion_cm-1": {"(ζ, 0, 0)": {"ζ = 0": [0, 0, 0, 112, 112, 175, 200, 215, 215, 272, 277, 322], "ζ = 3/8*": [98, 101, 110, 135, 144, 167, 209, 217, 224, 243, 256, 292], "ζ = 3/4": [64, 71, 111, 114, 141, 167, 207, 215, 225, 252, 267, 289], "ζ = 9/8*": [57, 64, 84, 100, 114, 162, 199, 218, 218, 237, 284, 309], "ζ = 3/2": [94, 96, 119, 131, 142, 193, 210, 216, 220, 240, 256, 280]}, "(ζ, ζ, 0)": {"ζ = 0": [0, 0, 0, 112, 112, 175, 200, 215, 215, 272, 277, 322], "ζ = 1/6*": [74, 95, 118, 124, 140, 155, 208, 219, 226, 248, 261, 298], "ζ = 1/4": [99, 116, 127, 131, 148, 174, 211, 224, 226, 249, 249, 278], "ζ = 1/3*": [109, 124, 125, 137, 167, 168, 217, 218, 223, 249, 249, 271], "ζ = 1/2": [94, 96, 119, 131, 142, 193, 210, 216, 220, 240, 256, 280]}, "(0, 0, ζ)": {"ζ = 0": [0, 0, 0, 112, 112, 198, 200, 200, 215, 215, 277, 324], "ζ = 3/8*": [18, 18, 29, 111, 111, 194, 200, 200, 216, 216, 280, 323], "ζ = 3/4*": [35, 35, 56, 106, 106, 181, 199, 199, 217, 217, 285, 321], "ζ = 9/8*": [48, 48, 78, 101, 101, 167, 198, 198, 218, 218, 290, 319], "ζ = 3/2": [53, 53, 88, 98, 98, 159, 198, 198, 219, 219, 292, 319]}}, "density_of_states": {"bin_width_cm-1": 20, "percent_of_modes": [0, 0, 1, 3, 7, 13, 11, 7, 6, 2, 16, 10, 12, 5, 5, 2, 0]}, "mean_frequency_cm-1": 181, "mean_frequency_by_element_cm-1": {"K": 131, "Y": 149, "S": 222}, "debye_temperature_of_the_mean_frequency_K": 347, "widest_gap_cm-1": 0, "zero_point_energy_meV_per_atom": 33.7, "vibrational_free_energy_meV_per_atom": {"50 K": 33, "100 K": 30, "200 K": 13, "298 K": -14, "600 K": -141, "1000 K": -368}, "vibrational_entropy_J_per_K_mol_atoms": {"50 K": 2.4, "100 K": 9.5, "200 K": 22.3, "298 K": 31.2, "600 K": 48.0, "1000 K": 60.6}, "isochoric_heat_capacity_J_per_K_mol_atoms": {"50 K": 5.8, "100 K": 14.7, "200 K": 21.4, "298 K": 23.2, "600 K": 24.5, "1000 K": 24.8}, "isochoric_specific_heat_at_298_K_J_per_g_K": 0.484, "mean_on_site_force_constant_N_per_m": {"K": 42, "Y": 138, "S": 99}, "rms_displacement_along_one_axis_at_298_K_Å": {"K": 0.118, "Y": 0.085, "S": 0.09}, "rms_displacement_along_one_axis_at_0_K_Å": {"K": 0.059, "Y": 0.04, "S": 0.052}, "rms_displacement_by_axis_at_298_K_Å": {"K": {"c": 0.107, "perpendicular to c": 0.123}, "Y": {"c": 0.093, "perpendicular to c": 0.08}, "S": {"c": 0.092, "perpendicular to c": 0.089}}}, "structure": {"cell": {"a": 4.025, "c": 21.805}, "sites": [["K", "3a", 0, 0, 0], ["Y", "3b", 0, 0, 0.5], ["S", "6c", 0, 0, 0.2348]], "relaxed_in": "r²SCAN+rVV10", "starting_structure": "a measured one from the Crystallography Open Database"}, "ground_state": {"method": "r²SCAN+rVV10", "program": "dft", "energy_above_hull_meV_per_atom": 0, "magnetic_order": "none"}, "notes_on_the_results": {"notes": ["The zone's boundary is listed only where a wave doubles the cell. The softest mode there has 67% of its kinetic energy on Y and 33% on S, and moves the atoms mostly perpendicular to c. Y moves furthest.", "The spectrum has no gap wider than 6 cm⁻¹."]}, "run_times": {"this_property": ["r²SCAN+rVV10 single point, 19 runs: from 12 s (4 atoms, 256 k-points) to 35 s (8 atoms, 128 k-points) on 4 vCPUs (AMD EPYC), summing to 8.5 min.", "r²SCAN+rVV10 single point, 15 runs (16 atoms, 64 k-points): 13 to 17 s each on 16 vCPUs (AMD EPYC), summing to 3.6 min.", "r²SCAN DFPT permittivity and Born charges with their ground state (4 atoms, 108 k-points, further k-points of its own for the field's response): 25 s on 4 vCPUs (AMD EPYC).", "phonopy, phonon spectrum and thermal properties from given force constants (4 atoms): 2 s on 4 vCPUs (Intel Xeon).", "phonopy, phonon density of states from given force constants (4 atoms): 1 s on 4 vCPUs (Intel Xeon).", "phonopy, phonon dispersion from given force constants (4 atoms): 1 s on 4 vCPUs (Intel Xeon).", "Together these used 93 vCPU-minutes."]}}